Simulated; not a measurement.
{"formula": "BiHg2I2", "space_group": "P-1", "property": "orbital make-up of the electronic states", "method": {"name": "r²SCAN+rVV10, with Löwdin's projections of the states", "program": "our DFT code", "known_error": "In our tests on 61 crystals, our DFT code and VASP agreed within 0.05 eV on a centre and 1 point on a share nine times in ten, but another choice of orbitals often changes a share by 10 to 60% of itself, and typically moves a centre by 0.1 eV, or by 0.3 for an early metal's d and 0.7 for a metal's p."}, "notes": ["Our DFT code projects the states on free atoms' orbitals, made orthogonal by Löwdin's method, and our own script averages over energy, so counts and shares are approximate.", "A shell's centre is the mean energy of the middle 80% of its filled states, over all its element's atoms, and its marks are the means around their 10% and 90% points. Its count includes its share of the bonds, so a formally empty shell has one too.", "Energies are from the valence-band top, and states are counted down to −17 eV. A shell may have gaps between its marks, so its centre is a mean and needn't be a level. Weight in a distant band can pull a mark far out, and the centre too.", "The shares of the highest filled and the lowest empty state are means over any states that are degenerate with them. Those within 0.3 eV can differ, since a flatter band nearby can outweigh that state.", "These states are calculated without spin–orbit coupling, which would split Bi 6p, Hg 5d and I 5p.", "The remaining notes are on the crystal's structure and ground state.", "Without spin–orbit coupling, the gap in r²SCAN+rVV10 of a compound of Pb, Bi or Po can be far wider than the real one, as it is in PbTe and Bi₂Te₃.", "With spin–orbit coupling a gap in r²SCAN+rVV10 is usually too narrow, so it needn't be nearer the real one than the gap without."], "caution": "Some of these results are doubtful; see the notes after them.", "values": {"filled_shells": {"Bi 6s": {"electrons_per_atom": 1.9, "centre_eV": -10.07, "lower_mark_eV": -11.2, "upper_mark_eV": -5.0}, "Bi 6p": {"electrons_per_atom": 3.2, "centre_eV": -1.78, "lower_mark_eV": -5.5, "upper_mark_eV": -0.3}, "Hg 5d": {"electrons_per_atom": 9.9, "centre_eV": -6.13, "lower_mark_eV": -6.5, "upper_mark_eV": -5.9}, "I 5p": {"electrons_per_atom": 5.5, "centre_eV": -1.85, "lower_mark_eV": -4.2, "upper_mark_eV": -0.5}}, "shares_within_0.3_eV_of_the_valence_band_top_percent": {"I 5p": 50, "Bi 6p": 33, "Bi 6s": 4, "Hg 5d": 1, "the rest": 12}, "shares_within_0.3_eV_of_the_conduction_band_bottom_percent": {"Bi 6p": 37, "I 5p": 14, "Hg 5d": 2, "the rest": 46}, "shares_of_the_highest_filled_state_percent": {"I 5p": 52, "Bi 6p": 31, "Bi 6s": 5, "Hg 5d": 1, "the rest": 11}, "shares_of_the_lowest_empty_state_percent": {"Bi 6p": 36, "I 5p": 14, "Hg 5d": 2, "the rest": 49}}, "structure": {"cell": {"a": 7.286, "b": 7.664, "c": 7.812, "alpha": 76.73, "beta": 62.45, "gamma": 69.17}, "sites": [["Bi", "2i", 0.2273, 0.419, 0.4884], ["Hg", "2i", 0.1355, 0.082, 0.6755], ["Hg", "2i", 0.3671, 0.2993, 0.1267], ["I", "2i", 0.1083, 0.729, 0.8724], ["I", "2i", 0.4021, 0.8251, 0.2455]], "relaxed_in": "r²SCAN+rVV10", "starting_structure": "a calculated one from the Alexandria database"}, "ground_state": {"method": "r²SCAN+rVV10", "program": "our DFT code", "energy_above_hull_meV_per_atom": 14, "magnetic_order": "none"}, "notes_on_the_results": {"notes": ["The rest of the states lies in shells that aren't named, such as most elements' outer s, or in no orbital, as between the atoms. At the conduction-band bottom it is so large that the named shells are a poor description. Most metals' empty p shells aren't projected on, so their neighbours' counts and shares take in part of that weight."]}, "run_times": {"this_property": ["Our DFT code, r²SCAN+rVV10 single point with density of states (10 atoms, 4×4×4 k-mesh, 576-point k-mesh for the density of states): 2.1 min on 16 vCPUs (Intel Xeon)."]}}